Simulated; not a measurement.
{"material": "amorphous Si₇₄K₂₆ oxide", "family": "silicate glasses and oxynitrides", "design": {"base": "Si", "second": "K", "second_percent": 26, "third": null, "third_percent": 0, "fourth": null, "fourth_percent": 0, "nitrogen": 0}, "nominal_atomic_percent": {"K": 9.96, "O": 61.69, "Si": 28.35}, "method": "The learned potential PET-MAD-S 1.6 cooled 6 melts of about 100 atoms (starting temperature 4100 to 4400 K) at 90 to 97 K/ps, with its pressure corrected to DFT's, to 45% of their starting temperature, and then to 300 K in a few ps. r²SCAN+rVV10 then relaxed each glass's atoms and volume at 0 K. Springs kept the hot anions from pairing. So fast a quench leaves more disorder than a real glass has, and the composition may really crystallise or unmix. VASP then calculated the cells in r²SCAN+rVV10 at one k-point, without spin. A cell counts as relaxed if no force is over 0.15 eV/Å. A learned potential proposes how the ions follow a strain or a field, and directions in which it slides are pinned. That can leave one cell's modulus a fifth too high. The moduli are Voigt's averages, an upper bound. Neighbours are counted within 1.32 times the cation's usual distance to its three nearest anions, and their means are over the cations. The mean bond length averages each kind of bond's median. The formation energy is from the elements' crystals and molecules, whose runs had their own cutoff and k-meshes, with no correction. The electrons' responses are plain r²SCAN's. The spectrum is of independent electrons on a finer mesh, with the empty bands raised by HSE06's shift. Tauc's line is fitted where α is 30,000 to 200,000 per cm, and no gap is given where it ends well below the cells' lowest transitions. The index is at 633 nm, from ε∞ in a finite field, with that spectrum's dispersion.", "check_against_measurements": {"summary": "Against measurements on dense films and bulk glasses of oxides and oxynitrides, this method's mean error, and its root-mean-square error in a change, were: density 1% low and 5% (45 cases); Young's modulus 18% low and 21% (29 cases); index 1% high and 3% (34 cases); dielectric constant κ 3% low and 37% (76 cases); Tauc gap 13% low and 23% (31 cases, and 1 with no value). Over amorphous materials of all sorts, they were 1% high and 2% for 50 bond lengths, and 1% high and 13% for 53 coordination numbers. No formation energy or thermal conductivity was compared.", "properties": {"density": {"bar": "met", "least_change_taken_as_resolved": "12%"}, "Young's modulus": {"bar": "missed, with an error in a change of 21% (23% among films), against a bar of 11% and 64% for predicting no change", "least_change_taken_as_resolved": "26%"}, "refractive index": {"bar": "missed, with an error in a change of 4.1% among films, against a bar of 3.5% and 19% for predicting no change", "least_change_taken_as_resolved": "7%"}, "dielectric constant κ": {"bar": "missed, with an error in a change of 37% (45% among films), against a bar of 15% and 90% for predicting no change", "least_change_taken_as_resolved": "57%"}, "Tauc gap": {"bar": "missed, with an error in a change of 23%, against a bar of 9% and 39% for predicting no change", "least_change_taken_as_resolved": "26%"}, "mean bond length": {"bar": "missed, with an error in a change of 2.7% among films, against a bar of 2% and 22% for predicting no change", "least_change_taken_as_resolved": "4%"}, "mean coordination number": {"bar": "missed, with an error in a change of 13% (15% among films), against a bar of 10% and 69% for predicting no change", "least_change_taken_as_resolved": "17%"}}}, "density_g_per_cm3": {"mean": 2.267, "standard_error": 0.029, "cells": 6}, "youngs_modulus_gpa": {"mean": 42.007, "standard_error": 2.023, "cells": 6}, "refractive_index": {"mean": 1.478, "standard_error": 0.007, "cells": 4}, "static_dielectric_constant": {"mean": 5.202, "standard_error": 0.148, "cells": 4}, "tauc_gap_ev": {"mean": 6.336, "standard_error": 0.053, "cells": 4}, "mean_coordination": {"mean": 4.678, "standard_error": 0.066, "cells": 6}, "mean_bond_length_angstrom": {"mean": 2.088, "standard_error": 0.022, "cells": 6}, "formation_energy_ev_per_atom": {"mean": -2.857, "standard_error": 0.007, "cells": 6}, "reuss_lower_bound_on_youngs_modulus_gpa": 35.572, "neighbours": {"K": {"O": {"number": 6.517, "median_distance_angstrom": 2.892}}, "O": {"K": {"number": 1.057, "median_distance_angstrom": 2.892}, "Si": {"number": 1.851, "median_distance_angstrom": 1.629}}, "Si": {"O": {"number": 4.029, "median_distance_angstrom": 1.629}}}, "spectrum": {"note": "Near and below the gap it includes the defect states that so fast a quench leaves.", "photon_energy_ev": [5.3, 5.8, 6.3, 6.8, 7.3, 7.8, 8.3, 8.8, 9.3], "epsilon_2": [0.006, 0.021, 0.062, 0.092, 0.137, 0.228, 0.339, 0.511, 0.776]}, "notes_on_the_results": {"remarks": ["HSE06's highest filled and lowest empty levels at Γ, which may be a defect's, lie 5.40, 4.97, 5.38, 4.90 eV apart in the cells. It puts the six levels on each side of the gap 0.98 eV further apart, on average, than r²SCAN does.", "Tauc's line is fitted to the cells' mean r²SCAN spectrum of independent electrons, raised by that much, where α is 30,000 to 200,000 cm⁻¹. α first reaches 10,000 cm⁻¹ at 6.20 eV and 100,000 cm⁻¹ at 8.50 eV.", "The cells' own indices are 1.481, 1.478, 1.460, 1.492, and those cells' mean density is 2.284 g/cm³."]}, "run_times": ["melt and quench on the learned potential PET-MAD-S 1.6 (with VASP's single points, to correct its pressure), 6 runs (99 to 102 atoms): 3,376 to 11,395 s each on 4 vCPUs (AMD EPYC, Intel Xeon).", "r²SCAN+rVV10 relaxation in VASP, 6 runs (99 to 102 atoms): 504 to 870 s each on 16 vCPUs (AMD EPYC, Intel Xeon).", "r²SCAN response to a field in VASP, 4 runs (99 to 102 atoms): 1,040 to 2,027 s each on 16 vCPUs (AMD EPYC, Intel Xeon).", "r²SCAN+rVV10 force constants in VASP, 4 runs (99 to 102 atoms): 792 to 967 s each on 16 vCPUs (AMD EPYC).", "r²SCAN+rVV10 elastic constants in VASP, 6 runs (99 to 102 atoms): 895 to 1,965 s each on 16 vCPUs (AMD EPYC, Intel Xeon).", "HSE06 levels in VASP, 4 runs (99 to 102 atoms): 201 to 250 s each on 16 vCPUs (AMD EPYC, Intel Xeon).", "r²SCAN optical spectrum in VASP, 4 runs (99 to 102 atoms): 715 to 1,168 s each on 16 vCPUs (AMD EPYC, Intel Xeon).", "r²SCAN response to a field in VASP (again, by damped steps, as the Born charges had missed their sum rule), 2 runs (99 to 102 atoms): 2,316 to 2,918 s each on 16 vCPUs (AMD EPYC)."]}